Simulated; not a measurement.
{"formula": "VCo3In2", "space_group": "P4/mmm", "property": "magnetic ordering temperature, exchange couplings and magnons", "method": {"name": "r²SCAN linear response, with a classical Monte Carlo", "program": "The DFT code and UppASD 6.0.2"}, "notes": ["The spins are turned slightly, with all the electrons free to relax, and the energy is mapped on E = −Σ J e·e over pairs of unit vectors, so a positive J favours parallel spins.", "The model leaves out anisotropy, which can hold a collinear order against a small gain.", "The Curie–Weiss temperature is much rougher than an ordering temperature, and can have the wrong sign where couplings compete.", "A coupling's neighbours are the number of such pairs that an atom of its first site has, on average.", "An element's sites are numbered as they come in the structure.", "The remaining notes are on the crystal's structure and ground state.", "r²SCAN puts the magnetic metals Cr, Fe and Co too low in energy beside many of their compounds, so one that has been made can seem unstable, most of all where that element is among its competing phases.", "r²SCAN can give a metal moments that are too large, or that the real one lacks, and can choose the wrong order."], "caution": "The crystal's structure or ground state is in some doubt; see the notes after the results.", "structure": {"cell": {"a": 3.022, "c": 9.237}, "sites": [["V", "1a", 0, 0, 0], ["Co", "1d", 0.5, 0.5, 0.5], ["Co", "2h", 0.5, 0.5, 0.1386], ["In", "2g", 0, 0, 0.3248]], "relaxed_in": "r²SCAN", "starting_structure": "a guess, made by putting other elements into a known structure and scaling its cell"}, "values": {"curie_temperature_K": null, "mean_field_temperature_K": null, "curie_weiss_temperature_K": 10, "model_keeps_the_order": false, "magnon_bandwidth_meV": null, "mean_spins_with_what_they_induce_μB": {"V": 0.25, "Co1": 0.9, "Co2": 1.24}, "chief_couplings": [{"pair": "V–Co2", "distance_Å": 2.49, "neighbours": 4, "spins": "opposed", "J_meV": -3.0}, {"pair": "V–Co2", "distance_Å": 2.49, "neighbours": 4, "spins": "parallel", "J_meV": 0.4}, {"pair": "Co2–Co2", "distance_Å": 2.56, "neighbours": 1, "spins": "opposed", "J_meV": -21.3}, {"pair": "Co2–Co2", "distance_Å": 3.02, "neighbours": 2, "spins": "parallel", "J_meV": 1.8}, {"pair": "Co2–Co2", "distance_Å": 3.02, "neighbours": 2, "spins": "parallel", "J_meV": -0.9}, {"pair": "Co2–Co2", "distance_Å": 3.96, "neighbours": 4, "spins": "opposed", "J_meV": -7.3}, {"pair": "Co2–Co2", "distance_Å": 6.68, "neighbours": 1, "spins": "parallel", "J_meV": 11.1}, {"pair": "V–V", "distance_Å": 3.02, "neighbours": 4, "spins": "parallel", "J_meV": -1.7}, {"pair": "Co1–Co1", "distance_Å": 3.02, "neighbours": 4, "spins": "parallel", "J_meV": 10.7}, {"pair": "Co1–Co2", "distance_Å": 3.34, "neighbours": 2, "spins": "parallel", "J_meV": 37.4}, {"pair": "Co1–Co2", "distance_Å": 4.5, "neighbours": 8, "spins": "parallel", "J_meV": -8.1}]}, "ground_state": {"method": "r²SCAN", "program": "dft", "energy_above_hull_meV_per_atom": 102, "magnetic_order": "ferrimagnetic", "kind_of_order_is_decided_in_this_method": false}, "notes_on_the_results": {"notes": ["In this calculation it is a metal.", "All of one atom's couplings add up to: V +7.40, Co1 +69.6, Co2 +83.0 meV. In such a sum each counts as positive where it favours this order. The model fades them out between 12 and 24 Å, and each sum is of the faded ones, though the chief couplings are given whole. Couplings that aren't listed change these sums markedly. Pairs that the crystal's symmetry relates have different couplings in this order, which no Heisenberg model on a rigid lattice would give. The couplings are therefore averaged, and then add up to: V −2.38, Co1 +70.0, Co2 +77.9 meV. In the model, parallel spins lie 25 meV per spin above this order, with the structure held.", "Cooled in UppASD, the model ends in a spiral or canted state, 60 meV per spin below this order. That gain is 68.3% of the cooled state's energy. In that state the Co1–Co1 pairs at 3.02 Å that are parallel in this order have a mean cosine of −1.00, and the Co1–Co2 pairs at 4.50 Å that are parallel in this order have a mean cosine of −1.00. That is for the averaged couplings. With those that were calculated, a small turn lowers this order's energy markedly, so a canted state or another order may lie lower.", "In a classical Monte Carlo (UppASD) the cooled state orders at 826 K, against 915 K in mean field. Since that state isn't the collinear order that was calculated, neither of its temperatures is given as a value. Couplings from small turns may not hold so far from the calculated order, so they suggest only that turning some spins would lower it. Pairs with the small moments of V and Co1 carry 57% of the couplings. Such moments change their size as they turn, which the model leaves out, so the temperatures are rough. In a ferrimagnet the Curie–Weiss temperature describes only the susceptibility far above the transition, and says little about the transition itself.", "The response is on a k-mesh of 768 points, with a smearing of 0.1 eV.", "A metal's distant couplings converge slowly. In our test on 142 metals of up to 16 atoms, by the force theorem, a k-mesh 1.5 times as fine, with the couplings faded out by 36 Å, changed the mean-field temperature by a median 1%. It changed those stiffnesses and magnon speeds that we would give as values by a median 3%, and one in ten by over 14%, and it reversed the order's stability against small turns in 9 of the metals.", "The remaining notes are on the crystal's structure and ground state.", "The crystal's relaxation moved far from the starting structure."]}, "run_times": {"this_property": ["r²SCAN single point (12 atoms, 98 k-points, spin-polarised, light settings): 13 s on 4 vCPUs (AMD EPYC).", "r²SCAN single point with exchange couplings (12 atoms, 768 k-points, spin-polarised): 42 min on 16 vCPUs (Intel Xeon).", "UppASD, classical Heisenberg Monte Carlo temperature scan with the model's ground state (8 spins and 11,038 couplings per cell, supercells of some thousands of spins): 38 min on 4 vCPUs (AMD EPYC).", "Together these used 14 vCPU-hours."]}}